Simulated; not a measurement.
{"material": "amorphous SiO₂/largely crystalline HfO₂ with an oxide layer of 75% Lu and 25% Ge", "family": "dipole layers between amorphous silica and largely crystalline hafnia", "design": {"dopant": "Ge", "codopant": "Lu", "share": 75}, "added_cations_1e14_per_cm2": {"Ge": 1.81, "Lu": 5.44}, "method": "Learned potentials made this structure. NEP89 quenched the two films, and PET-MAD relaxed them, and then, with every mass set to 25 u, melted the middle of the stack at 5000 K, held it at 3200 K for 4.5 ps, cooled it to 1400 K in 9 ps and then to 100 K, and relaxed it. r²SCAN at 500 eV (PAW, Γ point, dipole correction) then relaxed it for up to 12 steps, towards 0.12 eV/Å. Atoms tagged 0 stayed where the potentials put them, and those tagged 2 moved as one body. The undoped stacks' and crystalline oxides' values were calculated beforehand in the DFT code, with the same PAW files. A threshold shift is the vacuum step of a blank, which is the same stack with a layer of HfO₂, less this stack's.", "check_against_measurements": "This method missed its check: for six elements, differences between mean shifts were 0.32 V off, where 0.25 was allowed and predicting no change gives 0.44. That supports a large change's direction, and not its size. The other quantities are unchecked. No measured shift was compared for Ge. No measured shift was compared for Lu.", "limits": "There is no silicon channel, gate metal or fixed charge, and the layer was put at the interface by hand. The potentials have no explicit long-range electrostatics. PET-MAD's energies favour large dipoles more than r²SCAN's do, so it probably exaggerates differences between layers. The slab's free faces can set its gap. The melt's height is fixed by an assumed volume for each oxide, which the added thickness mostly repeats.", "note": "This is one small glass. Its step scatters from glass to glass by 0.6 to 1.2 V, depending on the layer, so only the mean of many is a prediction. A state's shares are as the DFT code divides it among the atoms, and another division would give other shares.", "zero_of_the_shifts": "The blank only adds HfO₂ to HfO₂, which should shift nothing, yet its vacuum step lies 0.26 ± 0.05 V from that of the stack with no layer, for an unknown cause. So the zero of these shifts is unsure by about that much, and those from the blank were mostly more negative than the measured ones. This layer's mean shift is negative from the blank and positive from the stack with no layer, so the calculation doesn't show which way it moves a threshold.", "threshold_shift_of_all_cells_V": {"mean": -0.256, "standard_error": 0.082, "cells": 127, "mean_from_the_stack_with_no_layer": 0.015}, "r2SCAN": {"vacuum_step_hafnia_less_silica_eV": -2.512, "slab_gap_eV": 3.635, "highest_filled_state_shares": {"Si": 0.01, "O": 0.92, "Hf": 0.0, "Lu": 0.06, "Ge": 0.01}, "lowest_empty_state_shares": {"Si": 0.0, "O": 0.4, "Hf": 0.6, "Lu": 0.0, "Ge": 0.0}, "threshold_shift_V": 0.671, "largest_force_left_eV_per_angstrom": 0.096, "dopants": {"Ge": {"effective_coordination_number": 3.89, "oxygen_bond_angstrom": 1.743, "share_of_its_oxygens_on_Si": 0.25, "share_of_its_oxygens_on_Hf": 0.25}, "Lu": {"effective_coordination_number": 4.96, "oxygen_bond_angstrom": 2.201, "share_of_its_oxygens_on_Si": 0.29, "share_of_its_oxygens_on_Hf": 0.57}}, "Si_O_Si_bridges": 43, "oxygens_on_one_Si": 10, "O_O_bonds": 0}, "structure_from_the_learned_potentials": {"cell_angstrom": [10.5, 10.5, 29.0], "elements": "Si O O O O Si Si O O O Si O Si O O Si Si O Si Si O O O O O O O Si O O Si O O O O O O O Si O Si Si O O Si O Si O O O O Si O O O O Si O O O Si O O Si O O Si O O Si Si Si O O O O Hf O O Hf Hf O O O O O Hf O O O O O Hf O O O Hf O O O O O O Hf O O Hf Hf Hf O O O O O Hf O O Hf Hf Hf O O Hf O O Hf O O O O Hf Hf O O Hf O Hf O Hf Hf O Hf Hf O Lu Lu O O Ge O O Lu Lu O O O Lu Lu O O O O O O Ge", "tags": "111110100100100011010101010011010011110010011010100100100001111001011011112111211211121112121122212211112122121221111112222221212122112222122222111111111111111111111", "positions_angstrom": [[7.881, 7.142, 14.987], [7.226, 9.451, 12.517], [1.306, 8.732, 11.621], [5.566, 5.615, 12.077], [2.234, 0.767, 11.95], [1.683, 9.349, 5.999], [9.208, 6.724, 9.767], [3.358, 4.165, 8.595], [4.925, 0.256, 5.757], [8.533, 7.846, 10.755], [9.61, 0.079, 6.184], [5.833, 0.377, 8.224], [1.491, 5.527, 11.975], [0.012, 7.313, 8.876], [5.95, 8.423, 5.427], [5.747, 9.278, 8.494], [7.996, 2.328, 10.101], [1.52, 5.398, 10.326], [7.364, 8.308, 6.272], [3.657, 1.501, 11.569], [2.105, 6.207, 7.843], [6.455, 7.358, 15.776], [8.967, 1.576, 6.006], [8.451, 5.637, 15.308], [4.511, 8.769, 7.548], [5.741, 8.926, 10.041], [7.072, 8.589, 7.855], [4.584, 9.181, 5.954], [8.456, 4.135, 13.005], [6.454, 4.067, 14.714], [1.116, 0.447, 8.304], [3.243, 9.544, 10.194], [8.209, 4.13, 6.696], [3.106, 8.949, 5.276], [8.691, 8.342, 15.742], [8.815, 3.059, 15.54], [6.74, 3.227, 10.516], [4.777, 0.287, 11.752], [8.014, 2.541, 6.928], [8.266, 6.064, 8.596], [8.3, 8.258, 12.326], [0.682, 6.831, 7.471], [0.907, 7.991, 6.393], [3.914, 2.702, 12.629], [4.583, 9.296, 11.092], [1.533, 2.036, 8.289], [8.111, 4.184, 14.629], [8.243, 2.182, 8.5], [0.602, 4.202, 12.417], [2.145, 10.183, 7.311], [6.48, 2.259, 6.52], [1.888, 10.026, 10.937], [10.131, 0.107, 7.741], [10.202, 5.732, 6.815], [2.418, 5.523, 17.779], [7.892, 6.78, 6.102], [8.597, 5.654, 7.046], [3.987, 2.076, 7.329], [8.492, 9.428, 5.864], [9.472, 5.571, 10.907], [9.579, 4.201, 11.768], [3.872, 6.293, 9.981], [9.364, 2.978, 10.771], [5.31, 1.259, 6.961], [0.48, 10.253, 5.305], [3.554, 2.013, 10.014], [3.064, 2.584, 8.527], [0.893, 0.024, 9.818], [3.636, 1.029, 15.172], [2.675, 5.5, 9.162], [0.756, 8.314, 13.07], [4.273, 6.379, 11.585], [3.289, 8.749, 16.554], [7.755, 7.12, 13.374], [1.998, 9.132, 21.91], [7.159, 10.396, 20.114], [5.321, 6.407, 19.552], [3.817, 10.456, 20.074], [8.996, 9.132, 21.909], [3.921, 9.202, 18.333], [1.919, 6.37, 19.603], [3.748, 8.805, 23.723], [3.714, 5.115, 19.989], [5.447, 5.118, 17.946], [3.503, 7.641, 19.592], [1.994, 1.159, 21.709], [7.054, 9.049, 17.191], [0.327, 5.182, 20.123], [1.268, 4.454, 15.518], [5.497, 3.88, 21.909], [5.513, 10.411, 17.916], [8.998, 3.884, 21.912], [7.432, 3.656, 18.453], [0.281, 0.366, 19.972], [3.747, 1.113, 23.663], [0.246, 6.365, 23.673], [3.749, 10.244, 22.192], [7.143, 0.136, 15.872], [7.247, 6.364, 23.668], [1.998, 3.883, 21.907], [0.27, 9.984, 16.488], [7.282, 2.442, 19.958], [0.349, 7.559, 19.097], [5.614, 1.215, 19.527], [0.25, 3.554, 23.722], [7.209, 5.34, 19.949], [5.497, 7.659, 23.299], [0.246, 10.246, 22.193], [2.166, 10.226, 15.779], [7.246, 3.554, 23.724], [6.531, 1.701, 13.46], [0.246, 8.807, 23.722], [8.995, 1.16, 21.712], [3.406, 6.266, 15.199], [10.076, 8.364, 17.323], [1.749, 2.914, 18.375], [8.693, 9.979, 18.006], [3.679, 3.801, 18.131], [8.861, 0.85, 19.51], [8.996, 7.66, 23.299], [8.998, 6.411, 21.715], [3.748, 6.363, 23.671], [5.496, 2.408, 23.298], [5.495, 1.159, 21.712], [0.247, 1.113, 23.665], [2.13, 1.263, 19.523], [7.245, 8.805, 23.723], [9.15, 0.847, 13.502], [5.495, 6.407, 21.715], [9.102, 4.805, 18.093], [8.997, 2.408, 23.298], [1.996, 7.661, 23.302], [3.947, 3.592, 16.132], [3.944, 2.417, 19.561], [0.248, 4.998, 22.2], [5.498, 9.13, 21.906], [3.748, 4.997, 22.197], [7.248, 1.112, 23.669], [9.131, 6.222, 19.502], [7.248, 4.995, 22.197], [1.996, 6.411, 21.718], [1.997, 2.408, 23.294], [7.248, 10.246, 22.195], [3.747, 3.554, 23.722], [2.518, 2.837, 14.616], [9.27, 0.798, 15.525], [9.69, 8.686, 13.039], [5.69, 7.959, 18.389], [7.686, 0.654, 12.608], [0.83, 6.683, 12.922], [5.926, 2.514, 17.709], [0.08, 3.406, 16.986], [5.218, 5.563, 15.771], [1.558, 9.09, 14.212], [3.05, 5.58, 12.378], [4.348, 7.98, 12.008], [5.966, 3.605, 12.37], [5.672, 1.641, 15.556], [0.958, 1.768, 15.598], [2.474, 0.192, 17.921], [0.675, 7.079, 16.315], [8.344, 7.515, 18.223], [8.991, 2.223, 18.055], [7.852, 0.899, 10.864], [1.958, 5.98, 16.039]]}, "structure_after_r2SCAN": {"cell_angstrom": [10.5, 10.5, 29.0], "elements": "Si O O O O Si Si O O O Si O Si O O Si Si O Si Si O O O O O O O Si O O Si O O O O O O O Si O Si Si O O Si O Si O O O O Si O O O O Si O O O Si O O Si O O Si O O Si Si Si O O O O Hf O O Hf Hf O O O O O Hf O O O O O Hf O O O Hf O O O O O O Hf O O Hf Hf Hf O O O O O Hf O O Hf Hf Hf O O Hf O O Hf O O O O Hf Hf O O Hf O Hf O Hf Hf O Hf Hf O Lu Lu O O Ge O O Lu Lu O O O Lu Lu O O O O O O Ge", "tags": "111110100100100011010101010011010011110010011010100100100001111001011011112111211211121112121122212211112122121221111112222221212122112222122222111111111111111111111", "positions_angstrom": [[8.012, 6.926, 14.757], [7.259, 9.355, 12.483], [1.324, 8.572, 11.46], [5.527, 5.547, 12.161], [2.282, 0.645, 11.922], [1.683, 9.349, 5.999], [9.232, 6.687, 9.736], [3.358, 4.165, 8.595], [4.925, 0.256, 5.757], [8.56, 7.836, 10.66], [9.61, 0.079, 6.184], [5.833, 0.377, 8.224], [1.476, 5.423, 11.906], [0.012, 7.313, 8.876], [5.95, 8.423, 5.427], [5.747, 9.278, 8.494], [8.042, 2.252, 10.077], [1.492, 5.352, 10.269], [7.364, 8.308, 6.272], [3.694, 1.385, 11.487], [2.105, 6.207, 7.843], [6.578, 7.15, 15.522], [8.967, 1.576, 6.006], [8.6, 5.45, 15.106], [4.511, 8.769, 7.548], [5.764, 8.852, 10.026], [7.072, 8.589, 7.855], [4.584, 9.181, 5.954], [8.509, 3.96, 12.874], [6.57, 3.891, 14.57], [1.116, 0.447, 8.304], [3.277, 9.466, 10.147], [8.209, 4.13, 6.696], [3.106, 8.949, 5.276], [8.825, 8.116, 15.508], [8.865, 2.876, 15.439], [6.81, 3.178, 10.5], [4.812, 0.193, 11.703], [8.014, 2.541, 6.928], [8.266, 6.064, 8.596], [8.347, 8.197, 12.221], [0.682, 6.831, 7.471], [0.907, 7.991, 6.393], [3.962, 2.606, 12.52], [4.601, 9.2, 11.067], [1.533, 2.036, 8.289], [8.214, 3.993, 14.487], [8.243, 2.182, 8.5], [0.634, 4.074, 12.311], [2.145, 10.183, 7.311], [6.48, 2.259, 6.52], [1.911, 9.92, 10.881], [10.131, 0.107, 7.741], [10.202, 5.732, 6.815], [2.536, 5.231, 17.447], [7.892, 6.78, 6.102], [8.597, 5.654, 7.046], [3.987, 2.076, 7.329], [8.492, 9.428, 5.864], [9.474, 5.504, 10.858], [9.624, 4.1, 11.652], [3.876, 6.269, 9.995], [9.448, 2.87, 10.668], [5.31, 1.259, 6.961], [0.48, 10.253, 5.305], [3.57, 1.94, 9.968], [3.064, 2.584, 8.527], [0.916, -0.001, 9.811], [3.724, 0.798, 14.911], [2.675, 5.5, 9.162], [0.769, 8.179, 12.912], [4.256, 6.316, 11.602], [3.393, 8.467, 16.285], [7.875, 6.951, 13.158], [2.176, 8.791, 21.566], [7.329, 10.074, 19.774], [5.482, 6.116, 19.217], [3.986, 10.152, 19.762], [9.174, 8.791, 21.565], [4.067, 8.902, 18.041], [2.067, 6.063, 19.267], [3.926, 8.465, 23.379], [3.884, 4.801, 19.658], [5.566, 4.883, 17.61], [3.659, 7.318, 19.272], [2.172, 0.819, 21.365], [7.17, 8.804, 16.896], [0.494, 4.86, 19.79], [1.361, 4.241, 15.196], [5.675, 3.54, 21.565], [5.624, 10.151, 17.598], [9.176, 3.543, 21.568], [7.647, 3.342, 18.089], [0.454, 0.038, 19.645], [3.925, 0.772, 23.319], [0.424, 6.024, 23.329], [3.927, 9.904, 21.848], [7.236, -0.104, 15.604], [7.425, 6.023, 23.324], [2.176, 3.543, 21.563], [0.433, 9.748, 16.29], [7.474, 2.132, 19.604], [0.518, 7.26, 18.794], [5.783, 0.926, 19.199], [0.428, 3.213, 23.378], [7.377, 5.001, 19.605], [5.675, 7.319, 22.955], [0.424, 9.906, 21.849], [2.31, 9.989, 15.547], [7.424, 3.214, 23.38], [6.571, 1.582, 13.309], [0.424, 8.467, 23.378], [9.173, 0.82, 21.368], [3.492, 6.092, 14.9], [10.213, 8.125, 17.063], [1.929, 2.648, 18.105], [8.825, 9.757, 17.653], [3.848, 3.521, 17.83], [9.042, 0.549, 19.191], [9.174, 7.32, 22.955], [9.176, 6.071, 21.371], [3.926, 6.023, 23.327], [5.674, 2.068, 22.954], [5.673, 0.818, 21.368], [0.425, 0.773, 23.321], [2.301, 0.989, 19.214], [7.423, 8.464, 23.379], [9.214, 0.778, 13.395], [5.673, 6.066, 21.371], [9.276, 4.554, 17.77], [9.175, 2.068, 22.954], [2.174, 7.32, 22.958], [4.059, 3.36, 15.825], [4.12, 2.114, 19.246], [0.425, 4.658, 21.856], [5.676, 8.79, 21.562], [3.926, 4.657, 21.853], [7.426, 0.772, 23.325], [9.288, 5.936, 19.18], [7.426, 4.655, 21.853], [2.174, 6.071, 21.374], [2.175, 2.068, 22.95], [7.426, 9.906, 21.851], [3.925, 3.214, 23.378], [2.588, 2.599, 14.344], [9.381, 0.586, 15.424], [9.734, 8.65, 12.924], [5.832, 7.697, 18.098], [7.758, 0.548, 12.511], [0.774, 6.554, 12.842], [6.058, 2.264, 17.423], [0.288, 3.182, 16.74], [5.294, 5.384, 15.481], [1.654, 8.914, 14.003], [3.021, 5.484, 12.317], [4.349, 7.914, 12.018], [5.996, 3.524, 12.315], [5.739, 1.399, 15.318], [1.041, 1.558, 15.394], [2.652, -0.067, 17.635], [0.782, 6.854, 16.024], [8.484, 7.29, 17.999], [9.229, 1.935, 17.767], [7.896, 0.799, 10.78], [2.053, 5.758, 15.719]]}, "run_times": ["melt and quench of 2 cells with the learned potential PET-MAD, 64 runs (165 atoms): 2,014 to 6,081 s each on 4 vCPUs (AMD EPYC, Intel Xeon).", "r²SCAN relaxation, 128 runs (165 atoms): 111 to 1,196 s each on 16 vCPUs (AMD EPYC, Intel Xeon).", "HSE06 single point, 4 runs (165 atoms): 721 to 975 s each on 16 vCPUs (AMD EPYC, Intel Xeon)."]}